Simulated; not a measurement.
{"formula": "Cr2Ni9Sn", "space_group": "P4/mmm", "property": "optical response and colour of a metal", "method": {"name": "r²SCAN", "program": "dft", "known_error": "In our tests on 21 metals, its reflectance near 633 nm missed the measured one by 4 percentage points in the median, but by 19 to 28 in copper, TiN and AuAl₂, and in an earlier test by 38 in VN."}, "notes": ["The spectrum is that of independent particles, without local fields or spin–orbit coupling. The free electrons' damping isn't calculated, but taken as 0.1 eV. The transitions between bands are smeared by 0.1 eV, and their lifetimes, which would smooth peaks and dips, are left out.", "A reflectance is a flat surface's at normal incidence, and the colour is that of its mirror reflection in daylight. They and ε are means over polarisations. The film is free-standing and has that mean ε, and the sunlight is AM1.5G. The sphere is far smaller than the wavelength, and a value for a range is a mean over photon energy.", "These are the figures of the magnetic order that is given, and can change much with that order. The plasma energy and colour can be far off if the moments are false.", "The lowest plasmon is taken as the first energy at which ε₁ rises through zero with an ε₂ under 2, or under 5 if that zero is sharp. The strongest peak of energy loss can lie far higher. Over 8 eV ε₁ often grazes zero, so the plasmon can be many eV wide, and another zero could have counted. Its energy hasn't been tested against measurement.", "The remaining notes are on the crystal's structure and ground state.", "r²SCAN puts the magnetic metals Cr, Fe and Co too low in energy beside many of their compounds, so one that has been made can seem unstable, most of all where that element is among its competing phases.", "r²SCAN can give a metal moments that are too large, or that the real one lacks, and can choose the wrong order."], "structure": {"cell": {"a": 3.589, "c": 10.715}, "sites": [["Cr", "2g", 0, 0, 0.3387], ["Ni", "1c", 0.5, 0.5, 0], ["Ni", "2e", 0, 0.5, 0.5], ["Ni", "2h", 0.5, 0.5, 0.3385], ["Ni", "4i", 0, 0.5, 0.1782], ["Sn", "1a", 0, 0, 0]], "relaxed_in": "r²SCAN", "starting_structure": "a calculated one from the Alexandria database"}, "values": {"unscreened_plasma_energy_of_free_electrons_eV": 2.71, "least_unscreened_plasma_energy_over_polarisations_eV": 2.13, "polarisation_of_plasmon_and_onset": "across c", "lowest_plasmon_eV": 12.82, "interband_onset_eV": null, "reflectance_percent": {"450 nm": 59, "550 nm": 66, "633 nm": 68, "650 nm": 68}, "permittivity_at_633_nm": {"ε1": -12, "ε2": 29}, "interband_ε2": {"0.5 eV": 93, "0.75 eV": 53, "1 eV": 54, "1.25 eV": 45, "1.5 eV": 44, "2 eV": 28, "3 eV": 15, "5 eV": 5.7}, "plasmonic_quality_−ε1/ε2_at_633_nm": 0.41, "colour_CIELAB": {"L*": 85, "a*": -2, "b*": 5, "C*": 5}, "sunlight_absorbed_by_an_opaque_piece_percent": 34, "daylight_through_a_10_nm_film_percent": 16, "width_of_hyperbolic_range_eV": 0.0, "absorption_of_a_small_sphere_in_water_um2_per_um3": {"400 to 700 nm": 13, "700 to 1350 nm": 3.2}, "mean_interband_ε2_from_800_to_2500_nm": 53}, "ground_state": {"method": "r²SCAN", "program": "dft", "energy_above_hull_meV_per_atom": 30, "magnetic_order": "ferromagnetic"}, "notes_on_the_results": {"notes": ["The free electrons' plasma energy is 2.71 eV (3.0 across c and 2.1 along c). The plasmon is given for light polarised across c, where the crystal conducts best. That polarisation's ε₁ first rises through zero at 0.72 eV, but with an ε₂ of 51 that is too damped to count as a plasmon. The lowest zero that is sharp, or has little loss, is the plasmon at 12.82 eV.", "Up to 8 eV, the mean ε₂ of the transitions between bands has a local peak of 7.5 at 5.8 eV. For light polarised across c, the ε₂ of the transitions between bands is already over 1 at 0.3 eV, the lowest energy that is looked at, so no onset is given. A clear window, in which it stays under 1 just above the plasmon, is looked for only where the plasmon lies under 5 eV.", "At 633 nm, depending on the polarisation, it reflects 67% across c and 70% along c, a contrast of 3 points.", "Between 0.5 and 5 eV, a small sphere of it in water absorbs with its most prominent peak at 4.85 eV, where its cross-section for each volume is 86 μm² per μm³ and ε is −2.0 + 5.5i for the polarisation that absorbs most. The sphere's plasmon needs ε₁ near −3.5 and a small ε₂.", "From 1.05 eV to 1.57 eV, ε₁ is negative for one polarisation and positive for another, and that is the widest of several such stretches. But to count as hyperbolic it has to be larger in size than ε₂ in both, and no such range is 0.05 eV wide. Within that stretch it comes nearest at 1.24 eV, where ε is −8.0 + 47i across c and 9.9 + 43i along c."]}, "run_times": {"this_property": ["r²SCAN single point with independent-particle optics (12 atoms, 784 k-points, 196-point k-mesh for the optics, 208 bands, k·p interpolation between the k-points, spin-polarised): 53 s on 16 vCPUs (AMD EPYC)."]}}